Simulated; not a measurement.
{"formula": "Ca3Ga3TaSi2O14", "space_group": "P321", "property": "relaxed structure and ground state", "method": {"name": "rev-vdW-DF2", "program": "VASP 6.6.1", "in_general": "The crystal is relaxed with density functional theory in VASP, a plane-wave PAW code, using rev-vdW-DF2, a nonlocal van der Waals functional, with spin. DFT starts from a learned potential's guess (PET-MAD or PET-OMat) where that lies near the starting structure, and from the starting structure too where the guess goes far. A few collinear magnetic orders are tried wherever a moment survives, and the relaxation keeps the starting symmetry unless such an order lowers it. All this is at 0 K, for perfectly ordered crystals, without zero-point energy, spin–orbit coupling or a Hubbard U. VASP gives the energies, forces and stresses, and our own optimiser moves the atoms and the cell, with the stress corrected for the finite cutoff."}, "structure": {"cell": {"a": 8.131, "c": 4.999}, "sites": [["Ca", "3e", 0.4235, 0, 0], ["Ga", "3f", 0.7452, 0, 0.5], ["Ta", "1a", 0, 0, 0], ["Si", "2d", "1/3", "2/3", 0.5519], ["O", "2d", "1/3", "2/3", 0.23], ["O", "6g", 0.0827, 0.2256, 0.2359], ["O", "6g", 0.1542, 0.6775, 0.694]], "relaxed_in": "rev-vdW-DF2", "starting_structure": "a measured one from the Crystallography Open Database", "before_relaxation": {"space_group": "P321", "cell": {"a": 8.108, "c": 4.985}, "sites": [["Ca", "3e", 0.4241, 0, 0], ["Ga", "3f", 0.7457, 0, 0.5], ["Ta", "1a", 0, 0, 0], ["Si", "2d", "1/3", "2/3", 0.5502], ["O", "2d", "1/3", "2/3", 0.2305], ["O", "6g", 0.0849, 0.225, 0.2367], ["O", "6g", 0.1572, 0.6806, 0.6871]]}}, "values": {"volume_Å3_per_atom": 12.44, "density_g_per_cm3": 4.59, "formation_energy_eV_per_atom": -2.796, "band_gap_eV": 4.0, "least_direct_gap_eV": 4.08, "magnetic_order": "none"}, "measured": ["Measured at an unlisted temperature: a = 8.108 Å and c = 4.985 Å (Zeitschrift für Kristallographie - New Crystal Structures 218, 389, 2003; COD 8100499). The relaxed volume is 0.8% larger. In the measured cell, the relaxed fractional coordinates put every atom within 0.05 Å of its measured place."], "notes_on_the_results": {"notes": ["Relaxed Ca₃Ga₃TaSi₂O₁₄: space group P321, 23 atoms in the primitive cell, 12.44 Å³ per atom, 4.59 g/cm³", "Neighbours: Ca has 8 O (4 at 2.35 to 2.36 and 4 at 2.69 to 2.88 Å). Ga has 4 O (2 at 1.85 and 2 at 1.87 Å) [GaO₄ tetrahedron, angles 102 to 128°]. Ta has 6 O at 1.99 Å [TaO₆ octahedron, angles 83 to 102°]. Si has 4 O (1 at 1.61 and 3 at 1.66 Å) [SiO₄ tetrahedron, angles 103 to 115°]. O1 has 1 Si at 1.61 Å and 3 Ca at 2.69 Å. O2 has 1 Ga at 1.85 Å, 1 Ta at 1.99 Å (Ga–O–Ta 115°) and 1 Ca at 2.35 Å. O3 has 1 Si at 1.66 Å, 1 Ga at 1.87 Å (Si–O–Ga 122°) and 2 Ca at 2.36 and 2.88 Å. The shortest Ga–Si distance is 3.09 Å, Ga–Ta 3.25 Å, Ca–Si 3.30 Å, Ca–Ta 3.44 Å, Ga–Ga 3.59 Å and Ca–Ga 3.62 Å.", "Formation energy: −2.796 eV per atom, from fcc Ca (space group Fm-3m), α-Ga (space group Cmce), bcc Ta (space group Im-3m), Si (space group Fd-3m) and O₂ molecules.", "Magnetism: no moments survive from a start with parallel spins.", "Band gap (rev-vdW-DF2): 4.00 eV, indirect, from a point near k = (0, 0, 0.33) to Γ. The least direct gap is 4.08 eV, at Γ. Here k is in the reciprocal axes of the conventional cell."]}, "run_times": {"this_calculation": ["The learned potential PET-MAD, first guess at the structure, which DFT may not use (23 atoms): 10 s on 4 vCPUs (AMD EPYC).", "VASP, rev-vdW-DF2 single point, 2 runs (23 atoms): 2.1 min (72 k-points) and 2.2 min (36 k-points, spin-polarised, light settings) on 32 vCPUs (AMD EPYC).", "The learned potential PET-OMat, finite-difference Hessian to precondition DFT's relaxation (23 atoms): 11 s on 4 vCPUs (AMD EPYC).", "VASP, rev-vdW-DF2 relaxation (23 atoms, 36 k-points, 3 steps): 3.8 min on 32 vCPUs (AMD EPYC).", "VASP, rev-vdW-DF2 single point with band energies (23 atoms, 36 k-points, bands at 71 k-points): 4.2 min on 32 vCPUs (AMD EPYC).", "Together these used 6.6 vCPU-hours."]}}